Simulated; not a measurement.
{"formula": "Ti3BBi", "space_group": "Cmcm", "property": "relaxed structure and formation energy", "method": {"name": "r²SCAN", "program": "our DFT code", "known_error": "On compounds other than oxides and halides in our tests, it missed measured formation enthalpies by 0.06 eV per atom and volumes by 1.6% on average. Its competing phases and elements may have used any of our builds. Put on one zero, their energies agreed within 0.13 meV per atom in nine of ten, but about one magnetic run in fifty ended in another state."}, "notes": ["A learned potential took the relaxation's first steps, and DFT finished it. No distortion of lower symmetry was looked for, except any that an order of spins or orbitals brings, so the crystal may be unstable against one.", "The values with spin–orbit coupling rest on a further run, with no atom moved. All the others leave it out. In our tests on six compounds, our DFT code and VASP differed by 0.01 eV per atom on average in the coupling's effect on the formation energy.", "The hull is built from a list of measured and predicted phases of these elements, in the same method. Most of those were relaxed by a learned potential and then loosely by DFT, which in a few left the potential's cell as it was.", "In our tests the cohesive energies of 22 transition metals missed by 0.4 eV per atom on average, and a compound carries its elements' errors in proportion.", "Without spin–orbit coupling, which lowers free atoms of Tl, Pb, Bi and Po, the cohesive energy is too high.", "The states at the Fermi level are averaged over about 0.1 eV.", "A label such as Ti1 counts that element's sites, in the structure's order.", "The formation energy is relative to ω-Ti (lower in r²SCAN than its usual form), α-rhombohedral B and rhombohedral Bi.", "Our list of phases has no other structure of this formula, so none was compared."], "structure": {"cell": {"a": 3.418, "b": 11.223, "c": 8.701}, "sites": [["Ti", "4c", 0, 0.0333, 0.25], ["Ti", "8f", 0, 0.3783, 0.0431], ["B", "4a", 0, 0, 0], ["Bi", "4c", 0, 0.747, 0.25]], "relaxed_in": "r²SCAN", "before_relaxation": {"source": "a calculated one from the Open Quantum Materials Database", "space_group": "Cmcm", "cell": {"a": 3.384, "b": 11.392, "c": 8.723}, "sites": [["Ti", "4c", 0, 0.0297, 0.25], ["Ti", "8f", 0, 0.3796, 0.0427], ["B", "4a", 0, 0, 0], ["Bi", "4c", 0, 0.745, 0.25]]}}, "values": {"formation_energy_eV_per_atom": -0.418, "energy_above_hull_meV_per_atom": 88, "cohesive_energy_eV_per_atom": 4.92, "band_gap_eV": 0.0, "states_at_fermi_level_per_eV_per_atom": 0.68, "unenhanced_sommerfeld_coefficient_mJ_per_K2_per_mol_of_atoms": 1.6, "density_g_per_cm3": 7.23, "volume_Å3_per_atom": 16.69, "magnetic_order": "none", "formation_energy_with_spin_orbit_eV_per_atom": -0.401, "band_gap_with_spin_orbit_eV": 0.0, "states_at_fermi_level_with_spin_orbit_per_eV_per_atom": 0.66, "dimensions_of_bonding": 3, "is_polar": false, "nearest_neighbours_Å": {"Ti–B": 2.21, "Ti–Bi": 2.89}, "neighbours": {"Ti1": "2 B at 2.21 Å (160° apart), 3 Bi (2 at 2.94 and 1 at 3.21 Å) and 10 Ti (4 at 3.03, 4 at 3.23 and 2 at 3.42 Å)", "Ti2": "2 B at 2.22 Å (101° apart), 9 Ti at 2.83 to 3.43 Å and 3 Bi (2 at 2.89 and 1 at 2.91 Å)", "B": "6 Ti (2 at 2.21 and 4 at 2.22 Å) [BTi₆ octahedron, angles 79 to 101°]", "Bi": "9 Ti at 2.89 to 3.21 Å and 2 Bi at 3.42 Å"}, "lowest_mixture_of_other_formulas": [{"formula": "Ti2Bi", "space_group": "I4/mmm", "share_of_atoms": 0.6, "formation_energy_eV_per_atom": -0.248, "structure_is_from": "the Materials Project"}, {"formula": "TiB", "space_group": "Pnma", "share_of_atoms": 0.4, "formation_energy_eV_per_atom": -0.893, "structure_is_from": "the Materials Project"}], "energy_above_that_mixture_meV_per_atom": 88}, "notes_on_the_results": {"notes": ["No lower state came from starting with parallel or opposed spins."]}, "run_times": {"relaxation_and_ground_state": ["The learned potential PET-MAD, first guess at the structure, which DFT may not use (10 atoms): 16 s on 4 vCPUs (AMD EPYC).", "Our DFT code, r²SCAN single point, 8 runs (10 atoms): from 8 s (192 k-points, light settings) to 26 s (192 k-points, spin-polarised, light settings) on 4 vCPUs, summing to 2.2 min.", "Our DFT code, r²SCAN single point, 3 runs (spin-polarised, light settings): from 7 s (10 atoms, 192 k-points) to 21 s (20 atoms, 96 k-points) on 16 vCPUs (AMD EPYC), summing to 38 s.", "Our DFT code, r²SCAN relaxation (10 atoms, 288 k-points, 7 steps): 10 s on 16 vCPUs (AMD EPYC).", "Our DFT code, r²SCAN single point with band energies (10 atoms, 288 k-points, bands at 238 k-points): 11 s on 16 vCPUs (AMD EPYC).", "Our DFT code, r²SCAN single point with density of states (10 atoms, 108 k-points, 864-point k-mesh for the density of states): 8 s on 16 vCPUs (AMD EPYC).", "Our DFT code, r²SCAN+SOC single point with density of states (10 atoms, 108 k-points, 864-point k-mesh for the density of states): 20 s on 16 vCPUs (AMD EPYC).", "Together these used 33 vCPU-minutes."]}}